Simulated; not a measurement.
{"formula": "Sr2InTaO6", "space_group": "C2/m", "property": "point defect", "of": {"defect": "Sr on In's site"}, "method": {"name": "r²SCAN supercell at one k-point, searched from several starting structures in PBEsol, corrected for its size, and set against HSE06's band edges", "program": "VASP 6.6.1, with our DFT code for the band edges and the permittivity, and pydefect 0.10.1 for the correction", "known_error": "This sort of defect wasn't checked systematically, but donors' levels deeper than 0.1 eV were 0.4 eV from measured ones on average, and anion vacancies' 0.6 eV, and localised holes were up to 0.8 eV too deep; formation energies were 0.5 eV off for Schottky and Frenkel pairs, nearly all in halides, and a like calculation of neutral oxygen vacancies was 0.8 eV off."}, "notes": ["Charges from +3 to −1 were calculated, in a supercell of 60 atoms whose images lie 9.9 Å apart. There, at one mean-value k-point, away from Γ, VASP relaxed 15 defect structures with PBEsol, and then, with r²SCAN, the best at each charge that the defect held. A relaxation stops, often at its first step in the second functional, once it is predicted to gain under 4 meV more in the first or 8 meV in the second, and that gain is counted. One that runs out of steps may have up to 50 meV left. The size correction (after Kumagai and Oba) uses a static permittivity of 18 to 32 by axis.", "This Sr has no valence electron left to give once the defect's charge is −1, so at +1 the further holes are on the host's atoms. Only the nearest neighbours are listed, so longer bonds may be left out. In such a compound of Ta, HSE06's gap may be too wide as well as too narrow, and the levels' depths err with it. The edges' error also passes into the formation energies of charged states, and of those with a shallow or localised carrier.", "The remaining notes are on the crystal's structure and ground state.", "In a wide-gap oxide of Ti, V, Nb, Ta, Mo or W, the gap in r²SCAN is typically 0 to 15% below the measured edge of absorption, by our tests."], "caution": "Some of these results are doubtful; see the notes after them.", "values": {"host_band_gap_eV": 5.72, "stable_charges": [1, 0, -1], "transition_levels": [{"charges": "+1/0", "above_valence_band_eV": null, "below_conduction_band_eV": null}, {"charges": "0/-1", "above_valence_band_eV": 1.1, "below_conduction_band_eV": 4.62, "kind": "hole localised at the defect"}], "formation_energy_with_fermi_level_at_valence_band_top_eV": {"+1": 1.77, "0": 2.04, "-1": 3.14}, "formation_energy_with_fermi_level_in_mid_gap_eV": 0.28, "growth_for_these_energies": {"favours_the_defect": "most", "chemical_potentials_from_elements_at_0_K_eV": {"Sr": -4.85, "In": -3.45}, "in_equilibrium_with": ["O₂ gas at 1000 K and 1 bar", "solid Sr₆Ta₂O₁₁ (structure by analogy)"]}, "opposite_growth": {"chemical_potentials_from_elements_at_0_K_eV": {"Sr": -3.72, "In": -0.03}, "in_equilibrium_with": ["solid InO from Alexandria", "solid In₂O₃ from the Materials Project", "solid Sr₂Ta₂O₇ from the Materials Project"], "adds_to_formation_energy_eV": 2.28}, "unpaired_electrons": {"+1": 0, "0": 1, "-1": 0}, "capture_of_a_carrier": {"charge_before": 0, "captures": "electron", "zero_phonon_line_eV": 4.62, "relaxation_energy_eV": 1.5, "mean_phonon_energy_meV": 53, "huang_rhys_factor": 28.2, "classical_barrier_to_nonradiative_capture_eV": 1.62, "emission_peak_if_radiative_eV": 3.12, "emission_width_at_300_K_eV": 0.76}}, "structure": {"cell": {"a": 9.923, "b": 5.746, "c": 5.785, "beta": 125.39}, "sites": [["Sr", "4i", 0.2495, 0, 0.7412], ["In", "2a", 0, 0, 0], ["Ta", "2d", 0, 0.5, 0.5], ["O", "4i", 0.261, 0, 0.1848], ["O", "8j", 0.0415, 0.2585, 0.3029]], "relaxed_in": "r²SCAN", "starting_structure": "a calculated one from the Materials Project"}, "ground_state": {"method": "r²SCAN", "program": "our DFT code", "energy_above_hull_meV_per_atom": 0, "magnetic_order": "none"}, "notes_on_the_results": {"notes": ["Aligned by the mean electrostatic potential, HSE06's valence-band top lies 0.75 eV below r²SCAN's, and its conduction-band bottom 0.30 eV above r²SCAN's, whose gap is 4.67 eV with the supercell's settings. These values leave out spin–orbit coupling, which narrows the ground state's gap by 0.02 eV. Unless it is said below, a deep level stays put while those edges move, so its depth changes by that edge's shift.", "The level (+1/0) isn't settled, since if the localised hole comes out too deep, it comes out too near the valence band. The crossing (+1/−1) doesn't depend on that, and lies 0.69 eV above the valence-band top. At the level (0/−1) the hole is localised on a pair of O that were 2.68 Å apart. Its energy is taken from the orbital that it empties, in the distorted cell with that orbital filled, since r²SCAN would spread it out, and moves with the valence-band top from r²SCAN to HSE06.", "At a charge of −1, it has 6 O at 2.34 Å, where In had 6 O at 2.15 Å. At a charge of +1, it has 6 O at 2.26 to 2.38 Å, where In had 6 O at 2.15 Å, and one O atom has moved 1.7 Å off its site, and two O have formed a bond of 1.50 Å. At a charge of 0 the defect has the localised hole. It is shared by two O, which close from 2.68 to 2.28 Å and hold 51% and 37% of its orbital.", "At a charge of 0 the defect can capture an electron from the conduction-band bottom, which frees 4.62 eV. The atoms then move, by 4.8 amu^½ Å in mass-weighted distance, and give 1.50 eV to phonons, so the emission peaks at 3.12 eV. Of that relaxation, 0.39 eV is the correction for the cell's size, mostly for the ions' polarisation beyond it. The motion and its forces are only those within the cell. By the forces that set off that motion, the phonons' mean energy is 53 meV, and so the Huang–Rhys factor is 28. That makes the band 0.66 eV wide at half its height in the cold, and 0.76 eV at 300 K. The two states' parabolas cross 1.6 eV up, which is the classical barrier to capture without light. Any error in HSE06's gap passes into these energies. Stiff modes rule the phonons' mean energy, so the Huang–Rhys factor is a lower bound. The electron is taken from its band's edge, though by this method it first traps itself in this crystal, by 0.34 eV, which would lower the zero-phonon line by as much. In our tests in GaN, this method's emission peaks were 0.15 to 0.9 eV too low.", "By this method a hole also traps itself in the perfect crystal, by 0.60 eV, so no more than the rest of its depth binds it to the defect.", "These numbers aren't settled, and are only for information. Counted from the valence-band top, the runs put the level (+1/0) at 0.27 eV.", "O₂ is taken as no richer than at 1000 K and 1 bar, and all else is at 0 K. With the Fermi level less than 2.58 eV below the conduction-band bottom its energy is below zero, so it would form until it had pushed the Fermi level back.", "Another form of this crystal is 4 meV per atom lower, so this one may be unstable to a distortion that this supercell can't hold."]}, "run_times": {"this_property": ["Our DFT code, r²SCAN single point (10 atoms, 4×4×4 k-mesh): 10 s on 4 vCPUs (AMD EPYC).", "Our DFT code, HSE06 single point with band energies (10 atoms, 48 k-points, bands at 4 k-points): 37 s on 16 vCPUs (AMD EPYC).", "Our DFT code, r²SCAN single point with band energies (10 atoms, 5×5×5 k-mesh, bands at 4 k-points): 11 s on 4 vCPUs (AMD EPYC).", "Our DFT code, r²SCAN DFPT Γ-point phonons, permittivity and Born charges with their ground state (10 atoms, 4×4×4 k-mesh, further k-points of its own for the field's response): 16 s on 16 vCPUs (AMD EPYC).", "pydefect, finite-size charge corrections, 19 runs: 2 to 4 s each on 4 vCPUs, summing to 52 s.", "Its runs, timed or not, include those on the perfect crystal, and any on an element, but not those behind its hull of competing phases."]}}